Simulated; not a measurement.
{"formula": "La2NiIr4Sn3", "space_group": "P-4m2", "property": "relaxed structure and formation energy", "method": {"name": "r²SCAN", "program": "our DFT code", "known_error": "On magnetic metals in our tests, it missed measured formation enthalpies by 0.08 eV per atom and volumes by 2% on average. Its competing phases and elements may have used any of our builds. Put on one zero, their energies agreed within 0.13 meV per atom in nine of ten, but about one magnetic run in fifty ended in another state."}, "notes": ["A learned potential took the relaxation's first steps, and DFT finished it. No distortion of lower symmetry was looked for, except any that an order of spins or orbitals brings, so the crystal may be unstable against one.", "The values with spin–orbit coupling rest on a further run, with no atom moved and the spins started along c. All the others leave it out. In our tests on six compounds, our DFT code and VASP differed by 0.01 eV per atom on average in the coupling's effect on the formation energy.", "The hull is built from a list of measured and predicted phases of these elements, in the same method. Most of those were relaxed by a learned potential and then loosely by DFT, which in a few left the potential's cell as it was.", "In our tests the cohesive energies of 22 transition metals missed by 0.4 eV per atom on average, and a compound carries its elements' errors in proportion.", "The states at the Fermi level are averaged over about 0.1 eV.", "A label such as Ir1 counts that element's sites, in the structure's order.", "The formation energy is relative to double hcp La, ferromagnetic fcc Ni, fcc Ir and grey Sn.", "Our list of phases has no other structure of this formula, so none was compared.", "r²SCAN puts grey tin, the reference for Sn, about 0.1 eV per atom too far below white tin, the metal (against the real difference in Mehl et al., arXiv:2010.07168). So a metal's formation energy can be about 0.1 eV too high for each Sn atom, as our fit to measured intermetallics also finds, with a wide scatter. That changes its energy above the hull only where elemental Sn is a competing phase.", "r²SCAN can give a metal moments that are too large, or that the real one lacks, and can choose the wrong order."], "caution": "Some of these results are doubtful; see the notes after them.", "structure": {"cell": {"a": 4.355, "c": 10.992}, "sites": [["La", "2g", 0, 0.5, 0.2418], ["Ni", "1a", 0, 0, 0], ["Ir", "1c", 0.5, 0.5, 0.5], ["Ir", "1d", 0, 0, 0.5], ["Ir", "2g", 0, 0.5, 0.8698], ["Sn", "1b", 0.5, 0.5, 0], ["Sn", "2g", 0, 0.5, 0.6321]], "relaxed_in": "r²SCAN", "before_relaxation": {"source": "a calculated one from the Alexandria database", "space_group": "P-4m2", "cell": {"a": 4.35, "c": 11.209}, "sites": [["La", "2g", 0, 0.5, 0.2387], ["Ni", "1a", 0, 0, 0], ["Ir", "1c", 0.5, 0.5, 0.5], ["Ir", "1d", 0, 0, 0.5], ["Ir", "2g", 0, 0.5, 0.8668], ["Sn", "1b", 0.5, 0.5, 0], ["Sn", "2g", 0, 0.5, 0.6325]]}}, "values": {"formation_energy_eV_per_atom": -0.546, "energy_above_hull_meV_per_atom": 88, "cohesive_energy_eV_per_atom": 5.63, "band_gap_eV": 0.0, "states_at_fermi_level_per_eV_per_atom": 0.52, "unenhanced_sommerfeld_coefficient_mJ_per_K2_per_mol_of_atoms": 1.23, "density_g_per_cm3": 11.64, "volume_Å3_per_atom": 20.85, "magnetic_order": "antiferromagnetic", "kind_of_order_is_decided_in_this_method": false, "net_moment_μB_per_formula_unit": 0.0, "formation_energy_with_spin_orbit_eV_per_atom": -0.533, "band_gap_with_spin_orbit_eV": 0.0, "states_at_fermi_level_with_spin_orbit_per_eV_per_atom": 0.58, "dimensions_of_bonding": 3, "is_polar": false, "nearest_neighbours_Å": {"Ir–Sn": 2.61, "Ni–Ir": 2.61, "La–Ir": 3.31}, "neighbours": {"La": "8 Ir (4 at 3.31 and 4 at 3.58 Å), 6 Sn (4 at 3.38 and 2 at 3.44 Å) and 2 Ni at 3.44 Å", "Ni": "4 Ir at 2.61 Å, 4 Sn at 3.08 Å and 4 La at 3.44 Å [distorted cuboctahedron]", "Ir1 and Ir2": "4 Sn at 2.62 Å, 4 Ir at 3.08 Å and 4 La at 3.58 Å", "Ir3": "2 Ni at 2.61 Å, 3 Sn at 2.61 Å and 4 La at 3.31 Å", "Sn1": "4 Ir at 2.61 Å, 4 Ni at 3.08 Å and 4 La at 3.44 Å [distorted cuboctahedron]", "Sn2": "5 Ir (1 at 2.61 and 4 at 2.62 Å) and 4 La at 3.38 Å"}, "lowest_mixture_of_other_formulas": [{"formula": "LaIr2Sn2", "space_group": "P4/nmm", "share_of_atoms": 0.6, "formation_energy_eV_per_atom": -0.68, "structure_is_by_analogy": true}, {"formula": "LaNi2Ir3", "space_group": "P6/mmm", "share_of_atoms": 0.24, "formation_energy_eV_per_atom": -0.452, "structure_is_by_analogy": true}, {"formula": "LaNiIrSn2", "space_group": "P4/nmm", "share_of_atoms": 0.1, "formation_energy_eV_per_atom": -0.643, "structure_is_from": "OQMD"}, {"formula": "LaIrSn", "space_group": "P-62m", "share_of_atoms": 0.06, "formation_energy_eV_per_atom": -0.883, "structure_is_from": "the Materials Project"}], "energy_above_that_mixture_meV_per_atom": 88}, "notes_on_the_results": {"notes": ["The magnetic order is undecided, since the lowest states are too close to rank with confidence."]}, "run_times": {"relaxation_and_ground_state": ["The learned potential PET-OMat, first guess at the structure, which DFT may not use (10 atoms): 11 s on 4 vCPUs (Intel Xeon).", "Our DFT code, r²SCAN single point, 4 runs (10 atoms): from 19 s (256 k-points, light settings) to 77 s (324 k-points, spin-polarised, light settings) on 4 vCPUs (Intel Xeon), summing to 3.1 min.", "Our DFT code, r²SCAN single point, 8 runs (spin-polarised): from 36 s (20 atoms, 128 k-points, light settings) to 3.1 min (40 atoms, 64 k-points, light settings) on 16 vCPUs (Intel Xeon), summing to 9.6 min.", "Our DFT code, r²SCAN relaxation (10 atoms, 196 k-points, spin-polarised, 5 steps): 28 s on 16 vCPUs (Intel Xeon).", "Our DFT code, r²SCAN single point, 2 runs (20 atoms, 128 k-points, spin-polarised, light settings): 2.6 to 4.6 min each on 16 vCPUs (Intel Xeon).", "Our DFT code, r²SCAN single point with band energies (20 atoms, 256 k-points, bands at 75 k-points, spin-polarised): 3.5 min on 16 vCPUs (Intel Xeon).", "Our DFT code, r²SCAN single point with density of states (20 atoms, 50 k-points, 400-point k-mesh for the density of states, spin-polarised): 80 s on 16 vCPUs (Intel Xeon).", "Our DFT code, r²SCAN+SOC single point with density of states (20 atoms, 50 k-points, 400-point k-mesh for the density of states): 3.2 min on 16 vCPUs (Intel Xeon).", "Together these used 6.9 vCPU-hours."]}}